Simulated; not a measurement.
{"formula": "Ni4Rh3Ir", "space_group": "C2/m", "property": "magnetic ground state among collinear orders", "method": {"name": "r²SCAN", "program": "dft", "known_error": "On metals of V to Ni other than oxides and halides in our tests, it told rightly whether a magnet has a net moment or is an antiferromagnet in 82 of 96, made strong magnets' net moments 14% too large on average, and gave moments to 13 of 22 that have no magnetic order. Its competing phases and elements may have used any of our builds. Put on one zero, their energies agreed within 0.13 meV per atom in nine of ten, but about one magnetic run in fifty ended in another state."}, "notes": ["The moments are spins alone, and a site's is that within a sphere whose radius is about 0.4 of its atom's shortest bond.", "A label such as Ni1 counts that element's sites, in the structure's order.", "The values with spin–orbit coupling rest on a further run, with no atom moved and the spins started along c. All the others leave it out.", "Moments that are too large can reverse the polarisation's sign, as they do in iron.", "In our tests r²SCAN made most magnetic metals' net moments too large, a few by over half. A weak moment can be several times too large, and even a large one may not be real.", "The magnetic orders were compared without spin–orbit coupling, which is strong on Rh and Ir, and can change which is lowest."], "caution": "Some of these results are doubtful; see the notes after them.", "structure": {"cell": {"a": 8.173, "b": 3.708, "c": 7.405, "beta": 116.95}, "sites": [["Ni", "4i", 0.2497, 0, 0.3758], ["Ni", "4i", 0.2503, 0, 0.8744], ["Rh", "2a", 0, 0, 0], ["Rh", "4i", 0.4977, 0, 0.2493], ["Ir", "2c", 0, 0, 0.5]], "relaxed_in": "r²SCAN", "starting_structure": "a calculated one from the Alexandria database"}, "values": {"magnetic_order": "ferromagnetic", "kind_of_order_is_decided_in_this_method": false, "net_moment_μB_per_formula_unit": 7.03, "magnetisation_T": 0.82, "site_moments_μB": {"Ni1": 0.95, "Ni2": 0.98, "Rh1": 0.93, "Rh2": 0.88, "Ir": 0.81}, "spin_polarisation_at_fermi_level_percent": -40, "with_spin_orbit": {"sizes_of_spin_moments_μB": {"Ni": 0.94, "Rh": 0.85, "Ir": 0.71}, "net_spin_moment_μB_per_formula_unit": 6.7}, "without_it_on_the_same_k_points": {"sizes_of_spin_moments_μB": {"Ni": 0.96, "Rh": 0.88, "Ir": 0.8}, "net_spin_moment_μB_per_formula_unit": 6.97}, "list_of_orders": [{"order": "parallel spins", "energy_meV_per_magnetic_atom": 0}, {"order": "spins opposed in all of the Ni1–Ni1 pairs at 2.61 Å and all of the Ni2–Ni2 pairs at 3.64 Å (0.7 μB on Ni, no moment on Rh and no moment on Ir)", "energy_meV_per_magnetic_atom": 8.7}, {"order": "spins opposed in none of the Ni1–Ni1 pairs at 2.61 Å and all of the Ni2–Ni2 pairs at 3.64 Å (0.6 μB on Ni, no moment on Rh and no moment on Ir)", "energy_meV_per_magnetic_atom": 15.2}]}, "ground_state": {"method": "r²SCAN", "program": "dft", "energy_above_hull_meV_per_atom": 62}, "notes_on_the_results": {"notes": ["By their coarse meshes of k-points, the list's energies can be several meV off.", "The polarisation is averaged over about 0.1 eV, and is negative since it favours the minority spin.", "The magnetic order is undecided, since the lowest states are too close to rank with confidence. One of them has opposed spins and no net moment, and the values are for another.", "This is the lowest state found from 43 collinear starts. The list's distances and energies, per Ni or Rh or Ir atom, are from rougher runs with fewer k-points, on the structure relaxed from parallel spins. With the two compared states relaxed and with the full k-points, the best other state lies 1.8 meV per Ni or Rh or Ir atom higher. The list leaves out further states, from +22 up.", "The best other state, which lay at +8.7 meV per Ni or Rh or Ir atom in the rougher runs, has relaxed into a structure that differs from the ground state's by a strain of up to 3.1%. A start with parallel spins that is relaxed from there reaches no clearly lower form."]}}